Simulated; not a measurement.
{"formula": "SnTaO3", "space_group": "C2", "property": "point defect", "of": {"defect": "Sn vacancy", "site": ["Sn", "2a", 0, 0.3326, 0]}, "method": {"name": "r²SCAN supercell at one k-point, searched from several starting structures in PBEsol, corrected for its size, and set against HSE06's band edges", "program": "VASP 6.6.1, with our DFT code for the band edges and the permittivity, and pydefect 0.10.1 for the correction", "known_error": "This sort of defect wasn't checked systematically, but donors' levels deeper than 0.1 eV were 0.4 eV from measured ones on average, and anion vacancies' 0.6 eV; formation energies were 0.5 eV off for Schottky and Frenkel pairs, nearly all in halides, and a like calculation of neutral oxygen vacancies was 0.8 eV off; those tests had no host whose gap r²SCAN closes."}, "notes": ["Charges from +2 to −2 were calculated, in a supercell of 60 atoms whose images lie 9.7 Å apart. There, at one mean-value k-point, away from Γ, VASP relaxed 16 defect structures with PBEsol, and then, with r²SCAN, the best at each charge that the defect held. A relaxation stops, often at its first step in the second functional, once it is predicted to gain under 4 meV more in the first or 8 meV in the second, and that gain is counted. One that runs out of steps may have up to 50 meV left. The size correction (after Kumagai and Oba) uses a static permittivity of 34 to 53 by axis, from our DFT code's perturbation theory with r²SCAN. That functional gives this crystal next to no gap, so the permittivity is a rough one, from a coarse k-mesh that avoids the points of high symmetry. Of two sites it is on the one that is lowest at a charge of 0, by 0.27 eV in PBEsol. Its other charges were started only there, and on another site its levels may differ.", "Two or more of the vacancy's holes can bond the anions around it in many ways, and the search began from few of those. In our tests on cations' vacancies a wider one lowered some states by over 1 eV, and changed the stable charges of 25 of 38, mostly by adding a positive one low in the gap. So at the charges that hold that many holes the energy may be too high, and a stable charge or a level may be missing or wrong.", "The values leave out spin–orbit coupling."], "caution": "Some of these results are doubtful; see the notes after them.", "structure": {"cell": {"a": 5.303, "b": 9.185, "c": 7.049, "beta": 103.35}, "sites": [["Sn", "2a", 0, 0, 0], ["Sn", "2a", 0, 0.3326, 0], ["Ta", "2b", 0, 0.1632, 0.5], ["Ta", "2b", 0, 0.5016, 0.5], ["O", "4c", 0.0486, 0.3298, 0.3336], ["O", "4c", 0.1436, 0.0267, 0.3299], ["O", "4c", 0.1517, 0.6284, 0.3395]], "relaxed_in": "r²SCAN", "starting_structure": "a calculated one from the Alexandria database"}, "values": {"stable_charges": [2, 1, 0], "further_charges_may_be_stable": true, "transition_levels": [{"charges": "+2/+1", "above_valence_band_eV": 0.06, "below_conduction_band_eV": 0.0, "kind": "shallow donor"}, {"charges": "+1/0", "above_valence_band_eV": 0.06, "below_conduction_band_eV": 0.0, "kind": "shallow donor"}], "formation_energy_with_fermi_level_at_valence_band_top_eV": {"+2": 0.8, "+1": 0.86, "0": 0.92}, "formation_energy_with_fermi_level_in_mid_gap_eV": 0.86, "growth_for_these_energies": {"favours_the_defect": "most", "chemical_potentials_from_elements_at_0_K_eV": {"Sn": 0.0}, "in_equilibrium_with": ["the phases into which the crystal would decompose, in its place", "elemental Sn"]}}, "ground_state": {"method": "r²SCAN", "program": "our DFT code", "energy_above_hull_meV_per_atom": 108, "magnetic_order": "none"}, "notes_on_the_results": {"notes": ["From another starting structure this defect rearranged the whole cell, so a lower form exists, its energies are upper limits, and its levels may be wrong.", "Aligned by the mean electrostatic potential, HSE06's valence-band top lies 0.12 eV below r²SCAN's, and its conduction-band bottom 0.08 eV below r²SCAN's, whose gap is 0.02 eV with the supercell's settings. Since its bands meet or nearly do, r²SCAN's edges needn't be the same states as HSE06's, so whatever rests on them is rough. Unless it is said below, a deep level stays put while those edges move, so its depth changes by that edge's shift.", "The level (+2/+1) is shallow: no deeper state of its electron was found by a search that began in PBEsol, and a hydrogen-like model with a calculated band mass of 0.11 free-electron masses binds it by under 0.01 eV. The level (+1/0) is shallow: no deeper state of its electron was found by a search that began in PBEsol, and a hydrogen-like model with a calculated band mass of 0.11 free-electron masses binds it by under 0.01 eV.", "At a charge of +2, one Sn atom nearby moves 1.1 Å away from the site, and then has 2 O at 2.15 to 2.37 Å, while one other Sn atom moves 1.0 Å away from the site, and 4 atoms have between them formed 2 O–Sn bonds of 2.37 to 2.41 Å.", "At a charge of 0 it or the atoms near it can rearrange, but the best such structure that was found misses being stable by 0.61 eV where it comes nearest: one Sn atom nearby moves 1.2 Å away from the site, and then has 2 O at 2.16 to 2.24 Å, while one other Sn atom moves 0.7 Å away from the site.", "These energies put the crystal 108 meV per atom above its competing phases of other formulas, so it is taken as level with them, which narrows the chemical potentials' range or fixes them.", "At a charge of −2 at least one starting structure didn't settle, or rearranged the whole cell, and is left out. No search was made for a distortion that traps its electron on the host's atoms, and one so light is taken to stay free.", "With the Fermi level at the valence-band top, the formation energy is 3.37 eV at a charge of −2. By these runs that charge is never stable, and in a larger cell the defect may not keep it.", "O₂ is taken as no richer than at 1000 K and 1 bar, and all else is at 0 K. No growth is in equilibrium with so unstable a crystal. Its own atoms' chemical potentials are on average 0.11 eV higher than those that are used, and one element's may be many times that, which would shift the formation energies, but not the levels.", "The level (+2/+1) lies so near the valence-band top that the charge +2 may not be stable. The level (+1/0) lies so near the valence-band top that the charge +1 may not be stable. With so narrow a gap in r²SCAN the bands are far from parabolic, so the band mass is rough, and so is a shallow level's depth. Only the nearest neighbours are listed, so longer bonds may be left out.", "The remark that a lower form exists rests on a run at a charge of +4, beyond the charges that were calculated here. So a further charge may be stable, but that doesn't show a lower form at any of these.", "The remaining notes are on the crystal's structure and ground state.", "The ground state's bands, in r²SCAN, touch or overlap only slightly, and that functional can close a real gap."]}, "run_times": {"this_property": ["Our DFT code, r²SCAN single point (10 atoms, 75 k-points): 5 s on 4 vCPUs (AMD EPYC 9R45).", "Our DFT code, HSE06 single point with band energies, 6 runs (10 atoms, 80 k-points): from 72 s (bands at 1 k-point) to 3.9 min (bands at 10 k-points) on 16 vCPUs, summing to 16 min.", "Our DFT code, HSE06 single point (10 atoms, 80 k-points): 64 s on 16 vCPUs (AMD EPYC).", "Our DFT code, r²SCAN single point with band energies (10 atoms, 147 k-points, bands at 4 k-points): 10 s on 4 vCPUs (AMD EPYC).", "Our DFT code, r²SCAN DFPT permittivity and Born charges with their ground state (10 atoms, 45 k-points): 6.4 min on 4 vCPUs (Intel Xeon 6975P-C).", "Our DFT code, r²SCAN DFPT Γ-point phonons with their ground state (10 atoms, 45 k-points): 38 min on 4 vCPUs (Intel Xeon Platinum 8488C).", "pydefect, finite-size charge corrections, 17 runs: 2 to 3 s each on 4 vCPUs, summing to 41 s.", "Its runs, timed or not, include those on the perfect crystal, and any on an element, but not those behind its hull of competing phases."]}}